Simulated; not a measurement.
{"formula": "La2Pt6ZnB", "space_group": "R-3m", "property": "orbital make-up of the electronic states", "method": {"name": "r²SCAN, with Löwdin's projections of the states", "program": "our DFT code", "known_error": "In our tests on 61 crystals, our DFT code and VASP agreed within 0.05 eV on a centre and 1 point on a share nine times in ten, but another choice of orbitals often changes a share by 10 to 60% of itself, and typically moves a centre by 0.1 eV, or by 0.3 for an early metal's d and 0.7 for a metal's p."}, "notes": ["Our DFT code projects the states on free atoms' orbitals, made orthogonal by Löwdin's method, and our own script averages over energy, so counts and shares are approximate.", "A shell's centre is the mean energy of the middle 80% of its filled states, over all its element's atoms, and its marks are the means around their 10% and 90% points. Its count includes its share of the bonds, so a formally empty shell has one too.", "In our tests against measurement (in arXiv:1505.05245 and arXiv:2007.11150), r²SCAN put the d states of Zn and Cd 1.6 to 3.2 eV too high.", "Energies are from the Fermi level, and states are counted down to −12 eV, or −17 for La 5d, Zn 3d and B 2p. A shell may have gaps between its marks, so its centre is a mean and needn't be a level. Weight in a distant band can pull a mark far out, and the centre too.", "Densities of states are of both spins, and are converged to about 5%, except beside narrow peaks and in dips. Those at the Fermi level are averaged over about 0.1 eV, so beside a steep edge they take in its tail.", "The rest of the states lies in shells that aren't named, such as most elements' outer s, or in no orbital, as between the atoms. Most metals' empty p shells aren't projected on, so their neighbours' counts and shares take in part of that weight.", "The d shell of La is wide enough to take in part of the neighbours' states, so its weight in the filled states and at the Fermi level can be too high.", "The f shell of La is empty in the free atom, so its count is mixed in from other states, and its weight in the filled states and at the Fermi level depends much on the projection.", "These states are calculated without spin–orbit coupling, which would split Pt 5d."], "structure": {"cell": {"a": 5.704, "c": 19.626}, "sites": [["La", "6c", 0, 0, 0.2852], ["Pt", "18h", 0.1602, 0.8398, 0.1037], ["Zn", "3a", 0, 0, 0], ["B", "3b", 0, 0, 0.5]], "relaxed_in": "r²SCAN", "starting_structure": "a calculated one from the Alexandria database"}, "values": {"filled_shells": {"La 5d": {"electrons_per_atom": 2.1, "centre_eV": -3.25, "lower_mark_eV": -5.9, "upper_mark_eV": -0.8}, "La 4f": {"electrons_per_atom": 0.2, "centre_eV": -2.56, "lower_mark_eV": -4.7, "upper_mark_eV": -0.7}, "Pt 5d": {"electrons_per_atom": 9.0, "centre_eV": -3.39, "lower_mark_eV": -5.7, "upper_mark_eV": -1.7}, "Zn 3d": {"electrons_per_atom": 9.9, "centre_eV": -7.33, "lower_mark_eV": -7.7, "upper_mark_eV": -6.4}, "B 2p": {"electrons_per_atom": 2.7, "centre_eV": -5.18, "lower_mark_eV": -7.6, "upper_mark_eV": -0.8}}, "states_at_the_fermi_level_per_eV_per_atom": 0.28, "mean_states_per_eV_per_atom_in_ranges_from_the_fermi_level": {"−1.5 to 0 eV": 0.4, "−0.3 to 0 eV": 0.27, "0 to 0.3 eV": 0.27, "0 to 1.5 eV": 0.4}, "shares_at_the_fermi_level_percent": {"Pt 5d": 27, "La 5d": 24, "B 2p": 8, "La 4f": 2, "the rest": 37}, "states_at_the_fermi_level_per_eV_per_atom_of_its_element": {"La 5d": 0.34, "La 4f": 0.035, "Pt 5d": 0.13, "Zn 3d": 0.007, "B 2p": 0.23}}, "ground_state": {"method": "r²SCAN", "program": "our DFT code", "energy_above_hull_meV_per_atom": 14, "magnetic_order": "none"}, "notes_on_the_results": {"notes": ["Within 1.5 eV of the Fermi level the density of states, per eV and atom and averaged over about 0.1 eV, is highest (0.77) at +1.10 eV. Within 1.5 eV of the Fermi level it is lowest (0.16) at +0.45 eV."]}, "run_times": {"this_property": ["Our DFT code, r²SCAN single point with density of states (10 atoms, 8×8×8 k-mesh, 14×14×14 k-mesh for the density of states): 25 s on 16 vCPUs (AMD EPYC)."]}}